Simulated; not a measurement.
{"formula": "SmMgTl", "space_group": "P-62m", "property": "Bader charges", "method": {"name": "r²SCAN, with Bader's analysis of the density", "program": "our DFT code", "known_error": "In our tests on ten compounds of lanthanides with 4f in the core, our DFT code's charge on the lanthanide was 0.03 to 0.08 e higher than VASP's, and no other element's differed by more."}, "notes": ["Sites are numbered by element in the order of the structure's list, and are given only where an element's atoms differ by 0.05 e or more.", "A Bader charge is not an oxidation state: in a salt it's usually smaller, and in an alloy it also counts how the atoms share the space.", "Our own script averages the atoms' charges, and gives any maximum of the density on a bond between two like atoms of a non-metal or metalloid to those atoms.", "Electrons between the atoms, as in an electride, count as an atom's unless the density has a maximum there.", "The values leave out spin–orbit coupling.", "The remaining notes are on the crystal's structure and ground state.", "Sm is calculated as trivalent, with its 4f electrons held in the core, so their moment and levels are left out. Its PAW file is pslibrary's, regenerated with an added f projector that was set by agreement with VASP.", "The ground state's values with spin–orbit coupling are our DFT code's without it, plus the changes that VASP finds in r²SCAN, since our DFT code can't add it with our PAW files that hold 4f electrons in the core."], "caution": "The crystal's structure or ground state is in some doubt; see the notes after the results.", "structure": {"cell": {"a": 7.632, "c": 4.693}, "sites": [["Sm", "3f", 0.4273, 0, 0], ["Mg", "3g", 0.7573, 0, 0.5], ["Tl", "1a", 0, 0, 0], ["Tl", "2d", "1/3", "2/3", 0.5]], "relaxed_in": "r²SCAN", "starting_structure": "a measured one from the Crystallography Open Database"}, "values": {"mean_charges_e": {"Sm": 1.37, "Mg": 1.33, "Tl": -2.7}, "charges_of_unlike_sites_e": {"Tl1": -2.98, "Tl2": -2.56}, "mean_basin_volumes_Å3": {"Sm": 22.7, "Mg": 9.1, "Tl": 47.1}}, "ground_state": {"method": "r²SCAN", "program": "our DFT code", "energy_above_hull_meV_per_atom": 0, "magnetic_order_without_4f_moments": "none"}, "notes_on_the_results": {"notes": ["The remaining notes are on the crystal's structure and ground state.", "Learned potentials relaxed some other structures of this formula and put them higher, and DFT didn't calculate them, so one may still be lower."]}, "run_times": {"this_property": ["Our DFT code, r²SCAN single point with Bader charges (9 atoms, 539 k-points): 33 s on 4 vCPUs (AMD EPYC)."]}}